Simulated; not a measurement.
{"formula": "CaSnS3", "space_group": "R-3", "property": "Mössbauer parameters", "of": {"nucleus": "119Sn"}, "method": {"name": "r²SCAN", "program": "dft", "known_error": "In our tests its isomer shifts missed 27 measured ones by 0.12 mm/s on average, and its splittings were typically a quarter off, and too large for tin(II)."}, "notes": ["The parameters are for atoms at rest. Velocities are for the γ ray of 23.87 keV. The splitting has the sign of eQVzz, for the excited level's tabulated quadrupole moment Q of −132 mb (Stone, IAEA, INDC(NDS)-0833, 2021).", "The isomer shift is against CaSnO₃ or SnO₂, from the density at the nucleus by a straight line that is fitted to the measured shifts of 27 sites. How well it ranks similar crystals hasn't been tested.", "Spin–orbit coupling is left out, which can move the gradients at and beside Sn. In our tests it moved some heavy elements' by next to nothing, and Bi's in Bi₂Se₃ by over half.", "The remaining notes are on the crystal's structure and ground state.", "The gap in r²SCAN is typically 20 to 30% too narrow, by our tests."], "structure": {"cell": {"a": 6.68, "c": 18.642}, "sites": [["Ca", "6c", 0, 0, 0.1431], ["Sn", "6c", 0, 0, 0.3421], ["S", "18f", 0.0166, 0.3812, 0.9214]], "relaxed_in": "r²SCAN", "starting_structure": "a calculated one from the Open Quantum Materials Database"}, "values": {"sites": {"Sn": {"isomer_shift_mm_per_s": 1.07, "quadrupole_splitting_mm_per_s": -0.03, "Vzz_1e21_V_per_m2": 0.32, "asymmetry": 0, "Vzz_axis": "along c"}}}, "ground_state": {"method": "r²SCAN", "program": "dft", "energy_above_hull_meV_per_atom": 66, "magnetic_order": "none"}, "notes_on_the_results": {"notes": ["By Löwdin's projections, Sn's valence shell holds 1.15 s and 1.94 p electrons, of which the p orbital along the axis of Vzz holds 0.65 electrons, and the two across it 0.65 each on average. These counts move charge from anions to cations, so they compare only between sites with like neighbours, and to about 0.03 electron. In our tests an imbalance of under 0.2 electron followed the gradient poorly. In a few test crystals an s electron was worth about +3.6 mm/s of shift, and a p electron −0.4."]}, "run_times": {"this_property": ["r²SCAN single point with electric field gradients (10 atoms, 196 k-points): 10 s on 4 vCPUs (AMD EPYC).", "r²SCAN single point (10 atoms, 196 k-points): 11 s on 4 vCPUs (AMD EPYC).", "Together these used 84 vCPU-seconds."]}}